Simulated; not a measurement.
{"formula": "Bi3InSn2Se8", "space_group": "C2/m", "property": "Seebeck coefficient against doping and temperature", "of": {"carriers": "electrons"}, "method": {"name": "Boltzmann equation at a constant relaxation time, on HSE06's bands with spin–orbit coupling, as our own script fitted them to its levels and r²SCAN's", "program": "The DFT code and BoltzTraP2 26.3.1", "known_error": "In our tests on five undoped semimetals at 300 K, it had the wrong sign in two, and missed the measured coefficients by 8 to 79 μV/K, while it gave another, Fe₂VAl, a false gap of about 1 eV. In later tests with the DFT code on ScAs and WSi₂, whose bands overlap by over 1 eV, it had the right signs, and missed their small coefficients by up to 7 μV/K. In our tests on 16 doped crystals with gaps under 1 eV in r²SCAN, it missed 66 measured coefficients by 20 μV/K in the median, and nine in ten by under 70. Our checks add no k-points between the lines that a note describes, so a value can occasionally be off by several times what they show, above all where many bands cross near an edge, as in a supercell."}, "notes": ["The undoped values hang on the gap, and the coefficient above all on the assumption that electrons and holes have the same relaxation time.", "Each mass is that of one parabolic band with as many electrons and the same conductivity or Seebeck coefficient. Those are of the electrons alone, and count the undoped crystal's own among them.", "While one sign of carrier conducts, the coefficient depends on how the relaxation time changes with energy, and not on its length. The second set of values has scattering in proportion to the density of states, which in doped crystals missed measurements by more, nearly always falling short, and sometimes had the wrong sign.", "Doping only moves the Fermi level in the static crystal's bands, which is crude at 10²¹ per cm³. Phonon drag and polarons are left out, and whether the crystal can be so doped or so heated isn't calculated.", "The remaining notes are on the crystal's structure and ground state.", "Without spin–orbit coupling, the gap in r²SCAN+rVV10 of a compound of Pb, Bi or Po can be far wider than the real one, as it is in PbTe and Bi₂Te₃.", "With spin–orbit coupling a gap in r²SCAN+rVV10 is usually too narrow, so it needn't be nearer the real one than the gap without."], "caution": "Some of these results are doubtful; see the notes after them.", "structure": {"cell": {"a": 13.636, "b": 4.123, "c": 15.429, "beta": 114.09}, "sites": [["Bi", "2a", 0, 0, 0], ["Bi", "4i", 0.3495, 0, 0.1396], ["In", "2d", 0, 0.5, 0.5], ["Sn", "4i", 0.2819, 0, 0.6428], ["Se", "4i", 0.0028, 0, 0.1918], ["Se", "4i", 0.1184, 0, 0.4648], ["Se", "4i", 0.3354, 0, 0.9365], ["Se", "4i", 0.3397, 0, 0.3209]], "relaxed_in": "r²SCAN+rVV10", "starting_structure": "a calculated one from the Open Quantum Materials Database"}, "values": {"net_doping_per_cm3": [1e+18, 1e+19, 1e+20, 1e+21], "seebeck_coefficient_microvolt_per_K": {"300 K": [-169, -135, -25, null], "600 K": [-99, -117, -53, null], "900 K": [-79, -86, -76, null]}, "seebeck_coefficient_with_scattering_by_density_of_states_microvolt_per_K": {"300 K": [-195, -99, -8, null], "600 K": [-142, -123, -22, null], "900 K": [-112, -105, -38, null]}, "seebeck_coefficient_by_axis_microvolt_per_K": {"best conducting": {"300 K": [-192, -137, -27, null], "600 K": [-112, -126, -56, null], "900 K": [-89, -95, -80, null]}, "second": {"300 K": [-196, -135, -23, null], "600 K": [-127, -131, -48, null], "900 K": [-100, -102, -71, null]}, "third": {"300 K": [209, -64, null, null], "600 K": [236, 190, null, null], "900 K": [234, 224, null, null]}}, "conductivity_over_relaxation_time_1e18_per_ohm_m_s": {"300 K": [0.43, 1.7, 11, null], "600 K": [2.2, 2.7, 11, null], "900 K": [4.6, 4.9, 10, null]}, "conductivity_over_relaxation_time_by_axis_1e18_per_ohm_m_s": {"best conducting": {"300 K": [0.76, 3.2, 22, null], "600 K": [4.0, 5.1, 21, null], "900 K": [8.6, 9.3, 20, null]}, "second": {"300 K": [0.44, 1.9, 11, null], "600 K": [2.2, 2.8, 11, null], "900 K": [4.6, 4.9, 10, null]}, "third": {"300 K": [0.079, 0.12, null, null], "600 K": [0.35, 0.29, null, null], "900 K": [0.59, 0.53, null, null]}}, "undoped_seebeck_coefficient_microvolt_per_K": {"300 K": -131, "600 K": -95, "900 K": -78}, "undoped_seebeck_coefficient_with_scattering_by_density_of_states_microvolt_per_K": {"300 K": -209, "600 K": -144, "900 K": -113}, "undoped_seebeck_coefficient_by_axis_microvolt_per_K": {"best conducting": {"300 K": -166, "600 K": -110, "900 K": -88}, "second": {"300 K": -173, "600 K": -125, "900 K": -99}, "third": {"300 K": 272, "600 K": 239, "900 K": 235}}, "undoped_conductivity_over_relaxation_time_1e18_per_ohm_m_s": {"300 K": 0.35, "600 K": 2.2, "900 K": 4.6}, "undoped_conductivity_over_relaxation_time_by_axis_1e18_per_ohm_m_s": {"best conducting": {"300 K": 0.61, "600 K": 3.9, "900 K": 8.6}, "second": {"300 K": 0.35, "600 K": 2.2, "900 K": 4.5}, "third": {"300 K": 0.091, "600 K": 0.36, "900 K": 0.6}}, "undoped_carriers_of_each_sign_per_cm3": {"300 K": 1.5e+18, "600 K": 1.2e+19, "900 K": 3.1e+19}, "fermi_level_above_the_conduction_band_bottom_eV": {"300 K": [-0.01, 0.05, 0.28, null], "600 K": [0.03, 0.05, 0.27, null], "900 K": [0.08, 0.09, 0.26, null]}, "conductivity_mass_in_electron_masses": {"300 K": [0.16, 0.16, 0.25, null], "600 K": [0.19, 0.19, 0.26, null], "900 K": [0.22, 0.23, 0.28, null]}, "seebeck_mass_in_electron_masses": {"300 K": [0.25, 0.25, 0.18, null], "600 K": [0.23, 0.23, 0.19, null], "900 K": [0.22, 0.22, 0.2, null]}, "highest_power_factor_over_relaxation_time_1e10_W_per_m_K2_s": {"300 K": 3.2, "600 K": 5.1, "900 K": 6.2}, "doping_at_that_power_factor_per_cm3": {"300 K": 1e+19, "600 K": 3e+19, "900 K": 7e+19}, "seebeck_coefficient_at_that_power_factor_microvolt_per_K": {"300 K": -135, "600 K": -106, "900 K": -87}, "gap_of_these_bands_eV": 0.08}, "ground_state": {"method": "r²SCAN+rVV10", "program": "dft", "energy_above_hull_meV_per_atom": 8, "magnetic_order": "none"}, "notes_on_the_results": {"notes": ["The bands are r²SCAN's, corrected by a fit to HSE06's own levels at 36 k-points. Near the edges the fit misses a point that is left out of it by about 2 meV, on average.", "The bands have a gap of 0.08 eV, against a gap of 0.02 eV in r²SCAN with spin–orbit coupling. A narrow gap or an overlap can change much with the method, and these results with it. HSE06 was made self-consistent on a thin k-mesh, which can widen a narrow gap by about 0.05 eV.", "The sums count the calculated bands' states within 1.2 eV of the band edges, with BoltzTraP2's limit on the Fermi function's argument (fd._FD_XMAX) set to 60. For the second set, our script finds the mean squared velocity at each energy in bins of 0.005 meV, on up to eight randomly shifted k-meshes.", "BoltzTraP2 interpolated the bands from 446 k-points that symmetry leaves distinct, and misses further points near the edges by about 3 meV. The crystal's lattice planes lie up to 14.1 Å apart, so each k-point near a band edge was put on a line of 12 across the zone, at right angles to those planes. As a check, the sums were repeated with lines of half as many, and with a Fourier series that is smoother from one line to the next, and on a coarser mesh of the interpolated bands, each time with other random shifts. That changes the given tables of Seebeck coefficients and conductivities by 1% or less, with a coefficient's size taken as at least 86 μV/K and at most 500. The values along an axis are null wherever it conducts under 2% as well as the best, since the fit's errors of a few meV can exceed the bands' own dispersion along it.", "The undoped crystal's own electrons and holes change the coefficient by 10 μV/K or more up to 10¹⁸ per cm³ at 300 K, up to 10¹⁹ at 600 K and up to 10¹⁹ at 900 K, and the second set's often at heavier doping and lower temperature too. Those values hang on the gap, and on giving electrons and holes the same relaxation time.", "A Seebeck coefficient is also null where the Fermi level would lie over 0.5 eV beyond the gap, which wasn't calculated.", "The values without an axis are for grains of all orientations side by side. In so low a symmetry the axes are the conductivity's principal ones, which are found anew at each doping and temperature. It can conduct under 5% as well along the third as it does at best, so the coefficient there is of little use, and a few carriers of the other sign can set it.", "The highest power factor is sought among the dopings of 10¹⁷ to 10²¹ per cm³ that give the coefficient the carriers' own sign, and leave the Fermi level within 0.5 eV of the gap. At 900 K its coefficient is under 100 μV/K in size, so the carriers' own conduction of heat would leave a poor thermoelectric."]}, "run_times": {"this_property": ["r²SCAN single point (14 atoms, 36 k-points): 12 s on 4 vCPUs (AMD EPYC).", "r²SCAN single point (14 atoms, 135 k-points): 10 s on 16 vCPUs (Intel Xeon).", "r²SCAN single point with band energies, 3 runs (14 atoms, 80 k-points): from 26 s (bands at 10 k-points) to 75 s (bands at 98 k-points) on 4 vCPUs (Intel Xeon), summing to 2.2 min.", "r²SCAN single point with band energies, 2 runs (14 atoms, 80 k-points): 10 s (bands at 20 k-points) and 15 s (bands at 10 k-points) on 16 vCPUs (AMD EPYC).", "r²SCAN+SOC single point with band energies, 8 runs (14 atoms, 64 k-points): from 24 s (bands at 10 k-points) to 60 s (bands at 52 k-points) on 16 vCPUs (AMD EPYC), summing to 5.8 min.", "Gaussian-process model of a hybrid's correction to the bands, 3 runs: 1 to 2 s each on 4 vCPUs (AMD EPYC), summing to 4 s.", "HSE06+SOC single point with band energies, 5 runs (14 atoms, 15 k-points, bands at 6 k-points, light settings): 93 s to 1.8 min each on 32 vCPUs (AMD EPYC), summing to 8.3 min.", "r²SCAN+SOC single point with band energies, 4 runs (14 atoms, 64 k-points): from 54 s to 3.1 min (both of those: bands at 59 k-points) on 16 vCPUs (Intel Xeon), summing to 7.8 min.", "BoltzTraP2, band interpolation and Boltzmann transport, 4 runs (14 atoms, 8 bands): from 30 s to 53 s (both of those: 446 irreducible k-points) on 4 vCPUs (AMD EPYC), summing to 2.9 min.", "Together these used 8.6 vCPU-hours."]}}